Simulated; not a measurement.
{"formula": "La2W2Si2C", "space_group": "C2/m", "property": "optical response and colour of a metal", "method": {"name": "r²SCAN", "program": "dft", "known_error": "In our tests on 21 metals, its reflectance near 633 nm missed the measured one by 4 percentage points in the median, but by 19 to 28 in copper, TiN and AuAl₂, and in an earlier test by 38 in VN."}, "notes": ["The spectrum is that of independent particles, without local fields or spin–orbit coupling. The free electrons' damping isn't calculated, but taken as 0.1 eV. The transitions between bands are smeared by 0.1 eV, and their lifetimes, which would smooth peaks and dips, are left out.", "A reflectance is a flat surface's at normal incidence, and the colour is that of its mirror reflection in daylight. They and ε are means over polarisations. The film is free-standing and has that mean ε, and the sunlight is AM1.5G. The sphere is far smaller than the wavelength, and a value for a range is a mean over photon energy.", "r²SCAN misplaces the f levels of La, so the transitions from or to them are unreliable.", "The lowest plasmon is taken as the first energy at which ε₁ rises through zero with an ε₂ under 2, or under 5 if that zero is sharp. The strongest peak of energy loss can lie far higher. Over 8 eV ε₁ often grazes zero, so the plasmon can be many eV wide, and another zero could have counted. Its energy hasn't been tested against measurement."], "structure": {"cell": {"a": 11.303, "b": 3.997, "c": 7.497, "beta": 126.32}, "sites": [["La", "4i", 0.4217, 0, 0.6953], ["W", "4i", 0.2053, 0, 0.0752], ["Si", "4i", 0.1382, 0, 0.6827], ["C", "2a", 0, 0, 0]], "relaxed_in": "r²SCAN", "starting_structure": "a calculated one from the Alexandria database"}, "values": {"unscreened_plasma_energy_of_free_electrons_eV": 2.34, "least_unscreened_plasma_energy_over_polarisations_eV": 2.16, "polarisation_of_plasmon_and_onset": "in the direction in which the crystal conducts best", "lowest_plasmon_eV": 15.47, "interband_onset_eV": null, "reflectance_percent": {"450 nm": 47, "550 nm": 46, "633 nm": 47, "650 nm": 47}, "permittivity_at_633_nm": {"ε1": 6.1, "ε2": 17}, "interband_ε2": {"0.5 eV": 33, "0.75 eV": 30, "1 eV": 25, "1.25 eV": 24, "1.5 eV": 22, "2 eV": 17, "3 eV": 14, "5 eV": 9.3}, "colour_CIELAB": {"L*": 74, "a*": 0, "b*": 0, "C*": 1}, "sunlight_absorbed_by_an_opaque_piece_percent": 50, "daylight_through_a_10_nm_film_percent": 26, "width_of_hyperbolic_range_eV": 0.0, "absorption_of_a_small_sphere_in_water_um2_per_um3": {"400 to 700 nm": 13, "700 to 1350 nm": 5.0}, "mean_interband_ε2_from_800_to_2500_nm": 26}, "ground_state": {"method": "r²SCAN", "program": "dft", "energy_above_hull_meV_per_atom": 12, "magnetic_order": "none"}, "notes_on_the_results": {"notes": ["The free electrons' plasma energy is 2.34 eV (2.6 at 17° from a, 2.3 along b and 2.2 at 19° from c). The plasmon is given for light polarised in the direction in which the crystal conducts best. That polarisation's ε₁ first rises through zero at 0.36 eV, but with an ε₂ of 50 that is too damped to count as a plasmon. The lowest zero that is sharp, or has little loss, is the plasmon at 15.47 eV.", "For light polarised in the direction in which the crystal conducts best, the ε₂ of the transitions between bands is already over 1 at 0.3 eV, the lowest energy that is looked at, so no onset is given. A clear window, in which it stays under 1 just above the plasmon, is looked for only where the plasmon lies under 5 eV.", "The absorption of a small sphere of it in water has no strong, clear peak between 0.5 and 5 eV, but rises to 47 μm² per μm³ by 5 eV. The sphere's plasmon needs ε₁ near −3.5 and a small ε₂.", "From 5.32 eV to 5.98 eV, ε₁ is negative for one polarisation and positive for another, and that is the widest of several such stretches. But to count as hyperbolic it has to be larger in size than ε₂ in both, and no such range is 0.05 eV wide. Within that stretch it comes nearest at 5.52 eV, where ε is −2.6 + 10i at 49° from a and 1.3 + 8.5i at 13° from c."]}, "run_times": {"this_property": ["r²SCAN single point with independent-particle optics (7 atoms, 450 k-points, 106 bands, k·p interpolation between the k-points): 81 s on 4 vCPUs (AMD EPYC)."]}}